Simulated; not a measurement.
{"formula": "C8H16Au2N8Zn", "space_group": "C2/m", "property": "lattice thermal conductivity", "of": {"temperature_K": 600}, "method": {"name": "the phonons' Boltzmann equation with three-phonon, four-phonon and isotope scattering, and wave-like tunnelling between branches, on forces from r²SCAN+rVV10", "program": "The DFT code, phono3py 4.13 and FourPhonon 1.3, with our own scripts for the force constants", "known_error": "In our tests near 300 K, some in PBEsol, crystals that were too anharmonic for this method or had imaginary modes came out at 0.3 to 4 times the measured value."}, "notes": ["An element's sites are numbered in the order in which the structure lists them.", "Wavevectors q are in the reciprocal axes of the conventional cell. After ≡ comes the shortest equivalent one.", "The values leave out spin–orbit coupling.", "The remaining notes are on the crystal's structure and ground state.", "The gap in r²SCAN+rVV10 is typically 20 to 30% too narrow, by our tests.", "With spin–orbit coupling a gap in r²SCAN+rVV10 is usually too narrow, so it needn't be nearer the real one than the gap without."], "caution": "Some of these results are doubtful; see the notes after them.", "values": {"conductivity_W_per_m_K": null}, "structure": {"cell": {"a": 10.383, "b": 13.021, "c": 6.194, "beta": 121.41}, "sites": [["Zn", "2a", 0, 0, 0], ["Au", "2b", 0, 0.5, 0], ["Au", "2d", 0, 0.5, 0.5], ["C", "4h", 0, 0.3479, 0.5], ["C", "4i", 0.2842, 0, 0.8949], ["C", "8j", 0.0847, 0.2156, 0.0929], ["N", "4h", 0, 0.2587, 0.5], ["N", "4i", 0.1615, 0, 0.8541], ["N", "8j", 0.1234, 0.1226, 0.2502], ["H", "8j", 0.0913, 0.1328, 0.3788], ["H", "8j", 0.119, 0.2859, 0.206], ["H", "8j", 0.1433, 0.2122, -0.0107], ["H", "8j", 0.2368, 0.1114, 0.3484]], "relaxed_in": "r²SCAN+rVV10", "starting_structure": "a measured one from the Crystallography Open Database"}, "ground_state": {"method": "r²SCAN+rVV10", "program": "dft", "energy_above_hull_meV_per_atom": 156, "magnetic_order": "none"}, "notes_on_the_results": {"notes": ["The conductivity isn't settled, since at 600 K the calculated widths of its phonons are on average 63.1% of their frequencies, counting none as over 100%, and we trust this perturbation theory only up to 8%. Without four-phonon scattering, whose calculated rates are unsure once they are so high, the mean width would be 10.3%. The fitted force constants give no imaginary phonon.", "Much of the heat would pass by tunnelling between modes, which this method overestimates in a crystal of weakly bound layers, chains or molecules. The solution itself came to 4.20 W/(m K), as a mean over directions. That and the figures below may be far off, and count as no values. In our tests, crystals that were too anharmonic mostly came out at 0.4 to 0.9 times their measured conductivities, but CuI at 4 times. The force constants were fitted to the forces in 70 randomly displaced supercells, with Born charges found by perturbation theory with r²SCAN.", "By direction, the solution came to 5.28 W/(m K) along a, 4.22 along b and 4.09 along c, and its principal values are 3.01, 4.22 and 5.37. The lowest lies 11° from the normal to a and b. The lowest isn't settled, since much of it is tunnelling between modes, which this method overestimates across weakly bound layers or chains. The middle principal value, 4.22, may be too high, since 99% of it is tunnelling between modes, which this method overestimates across weakly bound chains or molecules.", "The heat capacity is 2.59 MJ/(m³ K). In displacements as large as classical thermal motion's, the cubic forces are 23% of the harmonic ones. The strongest bonds set that figure, which says little of a loosely held atom. Over all the modes, most of which carry little heat, the phonons' widths are on average 63.1% of their frequencies, and would be 10.3% without four-phonon scattering. Four-phonon collisions make 68% of the scattering of those that carry the heat.", "Half of the heat is carried by phonons below 28 cm⁻¹, and nine tenths below 144, in a spectrum that reaches 3514 and whose widest gap runs from 2212 to 3032. Half is carried by free paths of over 0.69 nm, in modes that hold 0.97% of the heat capacity. Half is carried by phonons that are faster than 1.3 km/s, and half by those that live longer than 0.51 ps. These medians follow whichever modes still carry the heat, so more scattering can raise them.", "By frequency, in steps of 25 cm⁻¹ from zero, the shares of the heat are 44, 35, 5, 3, 2, 4, 2, 0, 1 and 1%, with 4% above 250. By branch, counted from the lowest at each wavevector, the first 6 carry 27, 24, 12, 4, 10 and 1%, and the other 99 together 21%.", "These are the 8 modes with the largest shares of the heat on this mesh of 126 wavevectors, each with its number of equivalent wavevectors, its frequency, speed and lifetime, and their joint share: branch 1 at q = (0, 1/3, 1/7), ×4, 12 cm⁻¹, 2.2 km/s, 0.99 ps, 6.4%; branch 2 at q = (0, 0, 1/7), ×2, 12 cm⁻¹, 2.5 km/s, 1.1 ps, 4.9%; branch 3 at q = (0, 0, 1/7), ×2, 20 cm⁻¹, 2.1 km/s, 0.91 ps, 3.2%; branch 1 at q = (1/3, 0, −1/7), ×2, 11 cm⁻¹, 1.2 km/s, 1.9 ps, 2.8%; branch 2 at q = (1/3, 0, −1/7), ×2, 19 cm⁻¹, 1.9 km/s, 0.79 ps, 2.8%; branch 1 at q = (1/3, 0, −2/7), ×2, 16 cm⁻¹, 1.4 km/s, 2.2 ps, 2.7%; branch 1 at q = (1/3, 1/3, −1/7), ×4, 18 cm⁻¹, 1.2 km/s, 1.2 ps, 2.5%; branch 2 at q = (0, 1/3, 1/7), ×4, 18 cm⁻¹, 1.2 km/s, 1.1 ps, 2.1%. The modes nearest Γ also stand for the longer waves that the mesh misses, so their shares, and those of the lowest frequencies, depend on the mesh. The four-phonon rates are sampled at random, so the lifetime and share of a mode that is scattered mostly that way can be far off.", "It would be 4% higher without four-phonon scattering, the same with one isotope of each element, and the same by relaxation times. Tunnelling between modes gives 99% of it, or 4.2 W/(m K), which is left out of the shares of the heat above. In grains of 100 nm, whose walls scatter every phonon, it is 4.20 W/(m K), or 100% as much. That includes 4.2 W/(m K) of tunnelling, which was calculated again with the walls' scattering added to the modes' widths. Of the heat in those grains, tunnelling aside, half is carried below 28 cm⁻¹ and nine tenths below 144, and the lowest three branches carry 63%. Tunnelling isn't calculated again for the mean values without four-phonon scattering and with one isotope of each element, but is held at 4.2 W/(m K).", "By the fitted force constants, the lowest optical mode at Γ is 35 cm⁻¹, moving the atoms mostly along b, with 84% of its kinetic energy on Au (45% on Au2 and 39% on Au1); and the lowest mode of the waves that double the cell, at the zone-boundary point q = (1, 0, 0) ≡ (0, 1, 0), is 18 cm⁻¹, with 75% of its kinetic energy on Au (51% on Au1 and 24% on Au2). Under 40 cm⁻¹ the fit can be off by tens of cm⁻¹, and can hide a weak instability. A mode can be low because its atoms are heavy, so these shares needn't show which atom is held most loosely.", "At 600 K its phonons are strongly damped. Heat then also shifts their frequencies, which is left out, and can change the value by a third or more. The widths and the four-phonon share may be too high, and the conductivity too low, since the crystal has stiff bonds, with phonons up to 3514 cm⁻¹, and where such bonds swing, as in a molecular ion, this method can overstate four-phonon scattering. Hydrogen's zero-point motion is large, and its effect on the force constants is left out. In our test, r²SCAN gave LiH 1.5 times its measured conductivity, and NaH 3 times a pressed pellet's.", "In its harmonic spectrum, by frozen waves, a mode at Γ or on the zone's boundary is too soft, beside the calculation's noise, to be sure of its frequency or that it's real.", "The remaining notes are on the crystal's structure and ground state.", "Its volume ends 7% smaller than in the measured structure from which it began. The calculation leaves out thermal and zero-point expansion."]}, "run_times": {"this_property": ["Drawing of randomly displaced supercells: 5 s on 4 vCPUs (Intel Xeon).", "r²SCAN+rVV10 single point, 74 runs: from 5 s (105 atoms, 4 k-points) to 43 s (175 atoms, 4 k-points) on 16 vCPUs, summing to 19 min.", "r²SCAN DFPT permittivity and Born charges with their ground state (35 atoms, 45 k-points, 441-point k-mesh for the density and further k-points of its own for the field's response): 6.3 min on 16 vCPUs (Intel Xeon).", "phono3py and FourPhonon, phonon Boltzmann transport with three-phonon scattering and randomly sampled four-phonon processes, after a fit of force constants to given forces (35 atoms, 126 three-phonon q-points): 10 min on 16 vCPUs (Intel Xeon).", "Together these used 9.4 vCPU-hours."]}}